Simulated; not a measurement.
{"formula": "EuAcPd4", "space_group": "F-43m", "property": "Mössbauer parameters", "of": {"nucleus": "151Eu"}, "method": {"name": "r²SCAN", "program": "dft", "known_error": "In our tests its isomer shifts missed 26 measured ones by 1.3 mm/s on average, of a range of 14."}, "notes": ["The parameters are for atoms at rest. Velocities are for the γ ray of 21.54 keV.", "The isomer shift is against EuF₃, from the density at the nucleus by a straight line that is fitted to the measured shifts of 26 sites. It spreads the shifts of Eu(II) about half as widely again as they are measured. For Eu(III) it has held only in oxides and a fluoride. Beside Cl and Br, r²SCAN left that ion partly divalent, and its shift 4 mm/s too low.", "In a metal, Eu that is really trivalent or of intermediate valence can come out too nearly divalent, with a shift that is several mm/s too low.", "The values leave out spin–orbit coupling.", "The remaining notes are on the crystal's structure and ground state.", "r²SCAN puts Eu's filled 4f levels too high, which narrows the gap of a compound of divalent Eu or closes it, and its volume can be 5% too small.", "r²SCAN can choose the wrong magnetic order in a metal."], "caution": "The crystal's structure or ground state is in some doubt; see the notes after the results.", "structure": {"cell": {"a": 7.877}, "sites": [["Eu", "4a", 0, 0, 0], ["Ac", "4c", 0.25, 0.25, 0.25], ["Pd", "16e", 0.6254, 0.6254, 0.6254]], "relaxed_in": "r²SCAN", "starting_structure": "a calculated one from the Open Quantum Materials Database"}, "values": {"sites": {"Eu": {"isomer_shift_mm_per_s": -6.1, "quadrupole_coupling_mm_per_s": 0}}}, "ground_state": {"method": "r²SCAN", "program": "dft", "energy_above_hull_meV_per_atom": 18, "magnetic_order": "ferromagnetic"}, "notes_on_the_results": {"notes": ["No hyperfine field is given, since in our tests at Eu and Gd its contact part was 3 to 8 times the whole measured field.", "The remaining notes are on the crystal's structure and ground state.", "Spin–orbit coupling takes the ground state's density of states at the Fermi level from 0.65 to 0.80 per eV per atom. So large a change may come from a sharp peak, and is then unreliable."]}, "run_times": {"this_property": ["r²SCAN single point with electric field gradients (6 atoms, 15×15×15 k-mesh, spin-polarised): 72 s on 16 vCPUs (Intel Xeon).", "r²SCAN single point with electric field gradients (6 atoms, 12×12×12 k-mesh, spin-polarised): 2.8 min on 4 vCPUs (Intel Xeon).", "Together these used 31 vCPU-minutes."]}}